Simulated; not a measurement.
{"formula": "GaN", "space_group": "Fm-3m", "property": "Seebeck coefficient against doping and temperature", "of": {"carriers": "electrons"}, "method": {"name": "Boltzmann equation at a constant relaxation time, on HSE06's bands with spin–orbit coupling, as our own script fitted them to its levels and r²SCAN's", "program": "The DFT code and BoltzTraP2 26.3.1", "known_error": "In our only tests with gaps over 1 eV in r²SCAN, on three oxides and TiCoSb, whose gaps reach 2.2 eV, it fell short of all 14 measured coefficients, typically by a third."}, "notes": ["BoltzTraP2 interpolated the bands from 465 k-points that symmetry leaves distinct, and misses further points near the edges by about 1 meV.", "Each mass is that of one parabolic band with as many electrons and the same conductivity or Seebeck coefficient.", "While one sign of carrier conducts, the coefficient depends on how the relaxation time changes with energy, and not on its length. The second set of values has scattering in proportion to the density of states, which in doped crystals missed measurements by more, nearly always falling short, and sometimes had the wrong sign.", "The highest power factor is sought among the dopings of 10¹⁷ to 10²¹ per cm³ that give the coefficient the carriers' own sign, and leave the Fermi level within 0.5 eV of the gap.", "Doping only moves the Fermi level in the static crystal's bands, which is crude at 10²¹ per cm³. Phonon drag and polarons are left out, and whether the crystal can be so doped or so heated isn't calculated.", "The remaining notes are on the crystal's structure and ground state.", "A real form can lie above another if it is made at high pressure or temperature. DFT can also misrank two forms, as r²SCAN puts rutile above anatase, and hcp Co above bcc.", "The gap in r²SCAN is typically 20 to 30% too narrow, by our tests."], "caution": "Some of these results are doubtful; see the notes after them.", "values": {"net_doping_per_cm3": [1e+18, 1e+19, 1e+20, 1e+21], "seebeck_coefficient_microvolt_per_K": {"300 K": [-413, -222, -72, null], "600 K": [-503, -307, -130, null], "900 K": [-556, -359, -173, null]}, "seebeck_coefficient_with_scattering_by_density_of_states_microvolt_per_K": {"300 K": [-365, -179, -48, null], "600 K": [-456, -261, -95, null], "900 K": [-508, -312, -132, null]}, "conductivity_over_relaxation_time_1e18_per_ohm_m_s": {"300 K": [0.12, 1.1, 11, null], "600 K": [0.11, 1.1, 11, null], "900 K": [0.11, 1.1, 11, null]}, "fermi_level_above_the_conduction_band_bottom_eV": {"300 K": [-0.06, 0.01, 0.14, null], "600 K": [-0.17, -0.05, 0.12, null], "900 K": [-0.31, -0.12, 0.1, null]}, "conductivity_mass_in_electron_masses": {"300 K": [0.24, 0.25, 0.25, null], "600 K": [0.25, 0.25, 0.26, null], "900 K": [0.25, 0.25, 0.26, null]}, "seebeck_mass_in_electron_masses": {"300 K": [0.53, 0.54, 0.54, null], "600 K": [0.54, 0.54, 0.54, null], "900 K": [0.54, 0.54, 0.54, null]}, "highest_power_factor_over_relaxation_time_1e10_W_per_m_K2_s": {"300 K": 6.8, "600 K": 19, "900 K": 34}, "doping_at_that_power_factor_per_cm3": {"300 K": 3e+19, "600 K": 1e+20, "900 K": 2e+20}, "seebeck_coefficient_at_that_power_factor_microvolt_per_K": {"300 K": -134, "600 K": -133, "900 K": -133}, "gap_of_these_bands_eV": 1.9}, "structure": {"cell": {"a": 4.217}, "sites": [["Ga", "4a", 0, 0, 0], ["N", "4b", 0.5, 0.5, 0.5]], "relaxed_in": "r²SCAN", "starting_structure": "a calculated one from the Materials Project"}, "ground_state": {"method": "r²SCAN", "program": "dft", "energy_above_hull_meV_per_atom": 475, "magnetic_order": "none"}, "notes_on_the_results": {"notes": ["The bands are r²SCAN's, corrected by a fit to HSE06's own levels at 68 k-points. Near the edges the fit misses a point that is left out of it by about 1 meV, on average.", "The bands have a gap of 1.90 eV, against a gap of 1.16 eV in r²SCAN with spin–orbit coupling.", "Within 0.3 eV of their bottom, the conduction bands have minima at X (3 valleys). Valleys with a barrier of under 15 meV between them count as one.", "A null Seebeck coefficient at one doping is where the Fermi level would lie over 0.5 eV beyond the gap, which wasn't calculated.", "The remaining notes are on the crystal's structure and ground state.", "The crystal lies 475 meV per atom above another structure of this formula, one from the Materials Project in space group P6_3mc."]}, "run_times": {"this_property": ["r²SCAN+SOC single point with band energies, 6 runs (2 atoms, 8×8×8 k-mesh): from 4 s (bands at 20 k-points) to 9 s (bands at 252 k-points) on 4 vCPUs (AMD EPYC), summing to 35 s.", "Gaussian-process model of a hybrid's correction to the bands, 3 runs: 2 s each on 4 vCPUs (Intel Xeon), summing to 6 s.", "HSE06+SOC single point with band energies, 2 runs (2 atoms, 7×7×7 k-mesh, light settings): 9 s (bands at 20 k-points) and 11 s (bands at 28 k-points) on 16 vCPUs (AMD EPYC).", "BoltzTraP2, band interpolation and Boltzmann transport (2 atoms, 4 bands, 465 irreducible k-points): 69 s on 4 vCPUs (Intel Xeon).", "BoltzTraP2, band interpolation and search for valleys (2 atoms, 4 bands, 465 irreducible k-points): 75 s on 4 vCPUs (Intel Xeon).", "Together these used 18 vCPU-minutes."]}}